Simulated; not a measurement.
{"formula": "Sr2Pt3ZnGe4", "space_group": "P-4m2", "property": "Bader charges", "method": {"name": "r²SCAN, with Bader's analysis of the density", "program": "our DFT code", "known_error": "In our tests on over 100 crystals, our DFT code's and VASP's mean charges of an element differed by 0.01 e in the median, and by about 0.3 e at most, in perchlorates, where our DFT code's match a calculation with all the electrons."}, "notes": ["Sites are numbered by element in the order of the structure's list, and are given only where an element's atoms differ by 0.05 e or more.", "A Bader charge is not an oxidation state: in a salt it's usually smaller, and in an alloy it also counts how the atoms share the space.", "Our own script averages the atoms' charges, and gives any maximum of the density on a bond between two like atoms of a non-metal or metalloid to those atoms.", "Electrons between the atoms, as in an electride, count as an atom's unless the density has a maximum there.", "The values leave out spin–orbit coupling."], "values": {"mean_charges_e": {"Sr": 1.41, "Pt": -1.16, "Zn": 0.2, "Ge": 0.11}, "charges_of_unlike_sites_e": {"Pt1": -1.03, "Pt2": -1.22, "Ge1": 0.37, "Ge2": 0.35, "Ge3": -0.13}, "mean_basin_volumes_Å3": {"Sr": 17.8, "Pt": 24.9, "Zn": 15.7, "Ge": 17.9}}, "structure": {"cell": {"a": 4.39, "c": 10.24}, "sites": [["Sr", "2g", 0, 0.5, 0.2504], ["Pt", "1a", 0, 0, 0], ["Pt", "2g", 0, 0.5, 0.6205], ["Zn", "1b", 0.5, 0.5, 0], ["Ge", "1c", 0.5, 0.5, 0.5], ["Ge", "1d", 0, 0, 0.5], ["Ge", "2g", 0, 0.5, 0.8669]], "relaxed_in": "r²SCAN", "starting_structure": "a calculated one from the Alexandria database"}, "ground_state": {"method": "r²SCAN", "program": "our DFT code", "energy_above_hull_meV_per_atom": 11, "magnetic_order": "none"}, "run_times": {"this_property": ["Our DFT code, r²SCAN single point with Bader charges (10 atoms, 432 k-points): 44 s on 4 vCPUs (AMD EPYC)."]}}